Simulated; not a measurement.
{"formula": "K4B10O15(OH)4", "space_group": "C2/c", "property": "point defect", "of": {"defect": "V on K's site", "site_is_one_of": [["K", "8f", 0.0611, 0.1333, 0.4326], ["K", "8f", 0.2162, 0.3907, 0.347]]}, "method": {"name": "r²SCAN supercell at one k-point, searched from several starting structures in PBEsol, corrected for its size, and set against HSE06's band edges", "program": "VASP 6.6.1, with our DFT code for the band edges and the permittivity, and pydefect 0.10.1 for the correction", "known_error": "Twenty-nine levels of Ti to Cu, nearly all in tetrahedral semiconductors, were 0.2 eV from measured ones on average, but both in gaps of over 3.5 eV were 0.8 too high; formation energies were 0.5 eV off for Schottky and Frenkel pairs, nearly all in halides, and a like calculation of neutral oxygen vacancies was 0.8 eV off."}, "notes": ["Charges from +4 to −2 were calculated, in a supercell of 148 atoms whose images lie 9.6 Å apart. There, at one mean-value k-point, away from Γ, VASP relaxed 44 defect structures with PBEsol, and then, with r²SCAN, the best at each charge that the defect held. A relaxation stops, often at its first step in the second functional, once it is predicted to gain under 4 meV more in the first or 8 meV in the second, and that gain is counted. One that runs out of steps may have up to 50 meV left. The size correction (after Kumagai and Oba) uses a static permittivity of 4.8 to 5.6 by axis.", "The remaining notes are on the crystal's structure and ground state.", "The gap in r²SCAN is typically 20 to 30% too narrow, by our tests."], "caution": "Some of these results are doubtful; see the notes after them.", "structure": {"cell": {"a": 18.021, "b": 6.852, "c": 13.239, "beta": 95.19}, "sites": [["K", "8f", 0.0611, 0.1333, 0.4326], ["K", "8f", 0.2162, 0.3907, 0.347], ["H", "8f", 0.0625, 0.3428, 0.2239], ["H", "8f", 0.1684, 0.0912, 0.8451], ["B", "8f", 0.036, 0.34, 0.83], ["B", "8f", 0.0828, 0.1569, 0.6879], ["B", "8f", 0.109, 0.3909, 0.9977], ["B", "8f", 0.1303, 0.1645, 0.1453], ["B", "8f", 0.2259, 0.4038, 0.0993], ["O", "4e", 0, 0.5392, 0.25], ["O", "8f", 0.019, 0.2063, 0.6299], ["O", "8f", 0.0731, 0.4598, 0.9104], ["O", "8f", 0.0887, 0.2327, 0.0495], ["O", "8f", 0.0939, 0.2267, 0.233], ["O", "8f", 0.0957, 0.2191, 0.7866], ["O", "8f", 0.136, 0.0474, 0.6455], ["O", "8f", 0.1739, 0.4949, 0.0317], ["O", "8f", 0.2049, 0.0123, 0.8883], ["O", "8f", 0.2089, 0.2414, 0.1503]], "relaxed_in": "r²SCAN", "starting_structure": "a measured one from the Crystallography Open Database"}, "values": {"stable_charges": null, "transition_levels": null, "formation_energy_with_fermi_level_at_valence_band_top_eV": null, "formation_energy_with_fermi_level_in_mid_gap_eV": null}, "ground_state": {"method": "r²SCAN", "program": "our DFT code", "energy_above_hull_meV_per_atom": 0, "magnetic_order": "none"}, "notes_on_the_results": {"notes": ["The band edges are HSE06's, by our DFT code, 7.0 eV apart. Aligned by the mean electrostatic potential, HSE06's valence-band top lies 0.85 eV below r²SCAN's, and its conduction-band bottom 0.30 eV above r²SCAN's, whose gap is 5.85 eV with the supercell's settings. Unless it is said below, a deep level stays put while those edges move, so its depth changes by that edge's shift.", "The defect's levels aren't settled, since at a charge of +4 and +2 a run didn't finish or didn't settle.", "The study goes on without counting those runs of the defect, so none of the numbers below is settled. That leaves no calculated state at a charge of +4, though one there may be stable. It may lie far lower, so any formation energy below may be far too high, and any charge beyond those that were calculated is a guess. As the Fermi level rises through the gap, the defect's charge goes from +3 to +2, then +1, then 0, then −1. (+3/+2) lies 1.03 eV above the valence-band top and 5.98 eV below the conduction-band bottom. (+2/+1) lies 2.14 eV above the valence-band top and 4.88 eV below the conduction-band bottom. (+1/0) lies 4.78 eV above the valence-band top and 2.23 eV below the conduction-band bottom. (0/−1) lies 6.15 eV above the valence-band top and 0.86 eV below the conduction-band bottom.", "At a charge of +3, with one unpaired electron and 86% of the atoms' spin on one V, it has 6 O at 1.77 to 2.07 Å, 2 H at 2.37 to 2.56 Å and 6 B at 2.60 to 3.94 Å, where K had 3 H at 2.80 to 3.24 Å, 9 O at 2.81 to 3.19 Å, 10 B at 3.37 to 3.87 Å and 2 K at 3.48 to 3.57 Å (of which 2 K are now 4.19 to 4.75 Å away, 1 H is now 3.95 Å away, 4 B are now 4.90 to 5.59 Å away and 5 O are now 3.99 to 4.94 Å away), and lies 2.0 Å off the site, and one O atom has moved 1.9 Å off its site. At a charge of +2, with two unpaired electrons and 95% of the atoms' spin on one V, it has 5 O at 1.84 to 2.19 Å, 2 H at 2.25 to 2.29 Å and 6 B at 2.62 to 3.78 Å, where K had 3 H at 2.80 to 3.24 Å, 9 O at 2.81 to 3.19 Å, 10 B at 3.37 to 3.87 Å and 2 K at 3.48 to 3.57 Å (of which 2 K are now 3.95 to 4.07 Å away, 1 H is now 3.55 Å away, 4 B are now 4.41 to 4.99 Å away and 5 O are now 3.56 to 4.40 Å away), and lies 1.4 Å off the site, and one O atom has moved 1.3 Å towards the defect's site. At a charge of +1, with three unpaired electrons and 98% of the atoms' spin on one V, it has 5 O at 2.15 to 2.37 Å, 2 H at 2.38 to 2.41 Å and 7 B at 2.69 to 3.66 Å, where K had 3 H at 2.80 to 3.24 Å, 9 O at 2.81 to 3.19 Å, 10 B at 3.37 to 3.87 Å and 2 K at 3.48 to 3.57 Å (of which 2 K are now 3.79 to 3.86 Å away, 1 H is now 3.24 Å away, 3 B are now 4.26 to 4.58 Å away and 5 O are now 3.44 to 4.16 Å away), and lies 1.0 Å off the site. At a charge of 0, with four unpaired electrons and 93% of the atoms' spin on one V, it has 4 O at 2.10 to 2.20 Å, 4 B at 2.39 to 2.98 Å and 3 H at 2.57 to 2.76 Å, where K had 3 H at 2.80 to 3.24 Å, 9 O at 2.81 to 3.19 Å, 10 B at 3.37 to 3.87 Å and 2 K at 3.48 to 3.57 Å (of which 2 K are now 4.00 to 4.07 Å away, 6 B are now 4.11 to 5.07 Å away and 6 O are now 3.26 to 4.72 Å away), and lies 1.8 Å off the site. At a charge of −1, with three unpaired electrons and 92% of the atoms' spin on one V, it has 4 O at 2.12 to 2.21 Å, 4 B at 2.14 to 2.98 Å and 3 H at 2.58 to 2.68 Å, where K had 3 H at 2.80 to 3.24 Å, 9 O at 2.81 to 3.19 Å, 10 B at 3.37 to 3.87 Å and 2 K at 3.48 to 3.57 Å (of which 2 K are now 3.92 to 4.08 Å away, 6 B are now 4.09 to 5.05 Å away and 6 O are now 3.26 to 4.69 Å away), and lies 1.7 Å off the site.", "Formation energy, not settled: 4.52 eV with the Fermi level in mid-gap (−2.15 eV at the valence-band top and 4.93 eV at the conduction-band bottom), under the conditions of growth that favour the defect most, with chemical potentials, counted from the elements at 0 K, of −4.41 eV for V and −2.84 eV for K, in equilibrium with H₂ gas at 1000 K and 1 bar, solid K₅B₁₉O₃₁ from the Materials Project, solid K₂V₃O₈ from the Materials Project and solid KB₅O₇(OH)₂·H₂O from the Materials Project. Where the energy is below zero, the defect would form until it had moved the Fermi level.", "At a charge of 0 the defect can capture a hole from the valence-band top, which frees 4.78 eV. Its luminescence isn't settled, since its levels aren't, so these numbers are only for information. The atoms then move, by 10.4 amu^½ Å in mass-weighted distance, and give 1.76 eV to phonons, so the emission peaks at 3.01 eV. Of that relaxation, 0.35 eV is the correction for the cell's size, mostly for the ions' polarisation beyond it. The motion and its forces are only those within the cell. By the forces that set off that motion, the phonons' mean energy is 80 meV, and so the Huang–Rhys factor is 22. That makes the band 0.89 eV wide at half its height in the cold, and 0.93 eV at 300 K. The two states' parabolas cross 1.3 eV up, which is the classical barrier to capture without light. Any error in HSE06's gap passes into these energies.", "At a charge of +4, +2 and 0 at least one starting structure didn't settle, or rearranged the whole cell, and is left out. It didn't settle on every site, so a lower one may have been missed. Where V has a partly filled d or f shell, its levels are less sure, since r²SCAN misplaces such a shell.", "At a charge of +3 it has moved so far that it is really an interstitial beside a vacancy. Only the nearest neighbours are listed, so longer bonds may be left out."]}, "run_times": {"this_property": ["Our DFT code, r²SCAN single point (74 atoms, 15 k-points): 25 s on 16 vCPUs (Intel Xeon).", "Our DFT code, HSE06 single point with band energies (74 atoms, 9 k-points, bands at 1 k-point): 3.9 min on 32 vCPUs (Intel Xeon).", "Our DFT code, r²SCAN single point with band energies (74 atoms, 30 k-points, bands at 4 k-points): 21 s on 16 vCPUs (Intel Xeon).", "Our DFT code, r²SCAN DFPT Γ-point phonons, permittivity and Born charges with their ground state (74 atoms, 15 k-points, further k-points of its own for the field's response): 6.8 min on 16 vCPUs (Intel Xeon).", "pydefect, finite-size charge corrections, 34 runs: 2 to 4 s each on 4 vCPUs, summing to 89 s.", "Its runs, timed or not, include those on the perfect crystal, and any on an element, but not those behind its hull of competing phases."]}}